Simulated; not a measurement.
{"title": "Diffusion of Sb through TaSi₂, by Si vacancies", "series": ["Guests in TaSi₂, on the Si site", "Sb in silicides, on a non-metal's site"], "method": "Plane-wave PAW DFT in our DFT code, in a neutral periodic cell of the ideal crystal, of fixed size, at 0 K, with no zero-point energy or spin–orbit coupling. The learned potential PET-OMat-S 1.0 proposed starting structures, and gives none of the values. r²SCAN relaxed them with quicker settings: a 2×2×2 k-mesh, a smearing of 0.2 eV, coarser grids, larger cores for a host's late metals, and plane waves that fade out around 390 eV. r²SCAN's energies are single points at those structures, on a 5×5×5 mesh (interpolated from a coarser one) with that cutoff at 390 eV and a search for lower electronic and magnetic states, and are extrapolated from a smearing of 0.1 eV to none. PBEsol, RPBE and optB86b-vdW gave single points on the coarse mesh, with spin only where r²SCAN has moments and with those structures stretched to each one's own lattice, and take r²SCAN's correction for the mesh. Tantalum has 13 valence electrons.", "search": "The potential found 27 forms and tried 77 paths between them. r²SCAN then made 15 relaxations, screened the saddles that could matter by single points, and made 10 climbing-image elastic bands, from bent starts. No saddle's vibrations were calculated. The search allows one vacancy, within 5.5 Å of the guest, and at most one host atom on a wrong site, so it leaves out clusters of vacancies. This is diffusion through the perfect lattice, while in a real film grain boundaries are often much faster.", "definitions": "The migration barrier is the highest saddle of the lowest path found on which the guest can travel without end, over the defect's lowest form. The pair has to travel as a whole, so the vacancy must also get round the guest, or leave it and come back. A binding energy is positive where the two attract. The activation energies are the highest saddle over the lone guest on its site, with and without the cost of making the vacancy, and hold at low temperature while few guests are paired. But where a vacancy costs less than the binding energy, most guests on these sites are paired in equilibrium, so the one with equilibrium vacancies counts from the pair, and equals the migration barrier. Clusters aren't allowed for. A guest that prefers another sort of site has to pay that difference too. A removed host atom goes to a reservoir at either of two limits. Each is where the host meets that pure element (body-centred cubic Ta; diamond-cubic Si) or, if that comes first, where the other element's vacancies cost nothing. Each method has its own limits, which are named as in r²SCAN. These are outer bounds, which ignore antisites, the host's other compounds and any that the guest would form. A relaxation volume is by how much the defect would swell the crystal at a fixed shape (which the bulk modulus also assumes), and directions are on the conventional cell's three axes.", "known_errors": "Against measurements, the main method's activation energies with equilibrium vacancies, taken at a pure element's chemical potential or midway between the two and not at these records' narrower limits, were 51% off on average (2.25 eV, and at worst 101% too high, for Mo in MoSi₂) for 10 cases in TiC, ZrC, NbC, NiAl, MoSi₂, TiSi₂, CoSi₂ and TiN, and 9 were too high. That misses our mark for the values. The other functionals erred alike. The cell's size and the search's limits explain a part. The rest, which wasn't tested, is probably that real samples are off stoichiometry, and diffuse by clusters of defects or along boundaries. So diffusion in a real film may be many decades faster. The barrier wasn't checked apart from the other terms. In tests, a final mesh 1.6 times as dense moved 9 barriers by 0.01 eV on average (0.4% of their size, and 0.03 eV at most), and 21 vacancies' formation energies by 0.03 eV on average (1.4% of their size, and 0.13 eV at most). Cells of twice the size moved 14 barriers by 0.09 eV on average (3.0% of their size, and 0.39 eV at most), and 12 vacancies' formation energies by 0.07 eV on average (2.3% of their size, and 0.29 eV at most). VASP in our DFT code's place moved 7 barriers by 0.01 eV on average (0.3% of their size, and 0.02 eV at most), and 4 vacancies' formation energies by 0.01 eV on average (0.3% of their size, and 0.02 eV at most). The search can miss a lower path or form. Of 53 routes that a test searched again, twice as hard and with other potentials, 4 ended with a saddle or a resting form over 0.1 eV lower, and 2 with one that much higher, by up to 23% of the barrier. Binding energies are less sure in proportion. The denser mesh moved 7 of them by 0.03 eV on average (9% of their size, and 0.06 eV at most), and the larger cells moved 10 by 0.04 eV (10%, and 0.14 eV at most).", "host": {"name": "TaSi₂", "structure": "CrSi₂ type", "space_group": "P6_222 (180)", "r²SCAN lattice constants, Å": [4.777, 4.777, 6.556], "r²SCAN bulk modulus, GPa": 196, "supercell": "162 sites, at least 13.11 Å from their images", "formation energy, eV per atom": {"r²SCAN": -0.46, "PBEsol": -0.58, "RPBE": -0.44, "optB86b-vdW": -0.45}, "r²SCAN mean Bader charges, e": {"Ta": 0.94, "Si": -0.47}, "r²SCAN chemical potentials, in eV from the pure elements'": {"Ta-rich": {"Ta": 0.0, "Si": -0.69}, "Si-rich": {"Ta": -1.38, "Si": 0.0}}}, "values": {"migration barrier, eV": {"r²SCAN": 1.26, "PBEsol": 1.26, "RPBE": 1.19, "optB86b-vdW": 1.16}, "vacancy's formation energy, eV": {"against pure Si": {"r²SCAN": 1.99, "PBEsol": 2.31, "RPBE": 1.81, "optB86b-vdW": 1.97}, "Ta-rich": {"r²SCAN": 1.3, "PBEsol": 1.44, "RPBE": 1.15, "optB86b-vdW": 1.29}, "Si-rich": {"r²SCAN": 1.99, "PBEsol": 2.31, "RPBE": 1.81, "optB86b-vdW": 1.97}}, "activation energy with equilibrium vacancies, eV": {"Ta-rich": {"r²SCAN": 1.83, "PBEsol": 2.0, "RPBE": 1.65, "optB86b-vdW": 1.76}, "Si-rich": {"r²SCAN": 2.52, "PBEsol": 2.87, "RPBE": 2.32, "optB86b-vdW": 2.44}}, "binding energy of the lowest pair, eV": {"r²SCAN": 0.74, "PBEsol": 0.7, "RPBE": 0.69, "optB86b-vdW": 0.69}, "activation energy at a fixed concentration of vacancies, eV": {"r²SCAN": 0.53, "PBEsol": 0.56, "RPBE": 0.51, "optB86b-vdW": 0.47}, "r²SCAN binding energy of a pair 4.78 Å apart, partly with the quicker settings, eV": 0.09, "the path's highest hop that moves the guest": {"in which": "the guest moves 2.08 Å", "its top over the lowest pair, eV": {"r²SCAN": 0.98, "PBEsol": 0.89, "RPBE": 0.82, "optB86b-vdW": 0.84}}, "directions": "That barrier is for travel along [1 -1 0] or any equivalent. A vacancy that goes further than 5.5 Å from the guest wasn't tried, and might open more directions at that barrier.", "migration barrier in all three dimensions (an upper bound), eV": {"r²SCAN": 1.35, "PBEsol": 1.32, "RPBE": 1.26, "optB86b-vdW": 1.26}, "agreement": "r²SCAN, PBEsol, RPBE and optB86b-vdW put the migration barrier from 1.16 to 1.26 eV, a spread of 8% of r²SCAN's value."}, "rates": {"about": "Each is log₁₀ of a rate in s⁻¹, as ν exp(−E/kT) with that functional's energy. ν is 3.9 THz, the frequency in a sine-shaped well of the limiting hop's r²SCAN height, length and mass. That leaves out the entropy and the number of equivalent hops, which can add two or more decades, and an error of 0.1 eV is 0.75 decades at 400 °C.", "one pair's passages over the highest saddle": {"100 °C": {"r²SCAN": -4.5, "PBEsol": -4.4, "RPBE": -3.5, "optB86b-vdW": -3.0}, "400 °C": {"r²SCAN": 3.1, "PBEsol": 3.2, "RPBE": 3.7, "optB86b-vdW": 3.9}, "800 °C": {"r²SCAN": 6.7, "PBEsol": 6.7, "RPBE": 7.0, "optB86b-vdW": 7.2}}}, "the lowest form, in r²SCAN": {"form": "The guest is on a site of Si, 0.23 Å from its centre. Empty site: Si (2.3 Å from the guest).", "guest's nearest atoms' distances, Å": {"Ta": [2.65, 2.71, 2.79, 2.86, 2.92], "Si": [2.69, 2.8, 2.81, 3.0, 3.03, 3.12, 3.24]}, "guest's Bader charge, e": -0.41, "guest's Bader volume, Å³": 20.4, "guest's moment, μB": 0.0, "relaxation volume, Å³": 7.1, "atoms around the guest (x y z from it, Å)": "Ta 1.44 -0.80 2.07; Si -2.28 -1.43 -0.17; Ta -2.33 1.35 -0.27; Ta 0.15 1.35 -2.43; Si 0.18 2.79 -0.21; Si 0.08 -1.43 -2.42; Ta 0.14 -2.85 -0.20; Ta 2.58 1.36 -0.20; Si 2.64 -1.40 -0.18; Si -1.05 -2.01 2.01; Si 1.26 2.04 2.00; Si -2.18 -0.09 -2.40"}, "the highest saddle, in r²SCAN": {"on a hop in which": "an atom of Si moves 2.57 Å", "that atom's nearest atoms' distances, Å": {"Si": [2.34, 2.47], "Ta": [2.51, 2.54, 2.58, 2.8]}, "guest's nearest atoms' distances, Å": {"Ta": [2.66, 2.68, 2.78, 2.78, 2.88], "Si": [2.68, 2.69, 2.74, 2.88, 2.9, 3.15, 3.22, 3.35, 3.36]}, "guest's Bader charge, e": -0.44, "guest's Bader volume, Å³": 18.7, "guest's moment, μB": 0.0, "relaxation volume, Å³": 10.3, "atoms around the guest (x y z from it, Å)": "Ta 0.11 1.37 -2.28; Ta 1.29 -0.68 2.24; Si -1.24 0.71 2.27; Si -0.03 -1.40 -2.30; Si -2.39 -1.34 -0.03; Ta 0.03 -2.78 -0.02; Ta -2.37 1.45 0.01; Ta 2.49 1.44 -0.02; Si 0.20 2.88 0.04; Si 2.58 -1.33 0.01; Si -1.15 -1.97 2.17; Si -2.32 0.14 -2.23; Si 2.52 0.01 -2.21; Si 1.28 2.17 2.22"}, "path": {"about": "Energies here are r²SCAN's with the quicker settings, over form A, which is the lowest with the final ones. These hops can be repeated without end, and each round advances the guest by 4.14 Å along [1 -1 0] on average.", "forms": {"A": {"energy, eV": 0.0, "form": "The guest is on a site of Si, 0.23 Å from its centre. Empty site: Si (2.3 Å from the guest)."}, "B": {"energy, eV": 0.6, "form": "The guest is on a site of Si, 0.06 Å from its centre. Empty site: Si (3.1 Å from the guest)."}, "C": {"energy, eV": 0.69, "form": "The guest is on a site of Si, 0.01 Å from its centre. Empty site: Si (4.3 Å from the guest)."}, "D": {"energy, eV": 0.67, "form": "The guest is on a site of Si, 0.04 Å from its centre. Empty site: Si (4.7 Å from the guest)."}, "E": {"energy, eV": 0.21, "form": "The guest is on a site of Si, 0.23 Å from its centre. Empty site: Si (2.6 Å from the guest)."}}, "hops": [{"from": "A", "to": "B", "in which": "an atom of Si moves 2.58 Å", "top, eV": 1.07}, {"from": "B", "to": "C", "in which": "an atom of Si moves 2.52 Å", "top, eV": 1.1}, {"from": "C", "to": "D", "in which": "an atom of Si moves 2.57 Å", "top, eV": 1.25}, {"from": "D", "to": "E", "in which": "an atom of Si moves 2.25 Å", "top, eV": 1.21}, {"from": "E", "to": "E", "in which": "the guest moves 2.38 Å", "top, eV": 0.84}, {"from": "E", "to": "D", "in which": "an atom of Si moves 2.25 Å", "top, eV": 1.21}, {"from": "D", "to": "C", "in which": "an atom of Si moves 2.57 Å", "top, eV": 1.25}, {"from": "C", "to": "B", "in which": "an atom of Si moves 2.52 Å", "top, eV": 1.1}, {"from": "B", "to": "A", "in which": "an atom of Si moves 2.58 Å", "top, eV": 1.07}, {"from": "A", "to": "A", "in which": "the guest moves 2.08 Å", "top, eV": 0.97}]}, "run_times": ["r²SCAN relaxation of the perfect supercell, in our DFT code (162 atoms): 145 s on 16 vCPUs (AMD EPYC).", "r²SCAN single points at the full cutoff, on the fine mesh with a search for lower electronic states, and on the coarse mesh, in our DFT code, 2 runs (161 to 162 atoms): 490 to 557 s each on 32 vCPUs (AMD EPYC).", "single points in PBEsol, RPBE, optB86b-vdW, in our DFT code, 2 runs (161 to 162 atoms): 177 to 196 s each on 8 vCPUs (AMD EPYC).", "relaxations of a reference crystal or molecule in each functional, in our DFT code, 8 runs (1 to 9 atoms): 5 to 56 s each on 8 vCPUs (AMD EPYC).", "a search for forms and paths with the learned potential PET-OMat-S 1.0, which only proposes structures (161 atoms): 558 s on 8 vCPUs (AMD EPYC).", "a stretch of the search for the lowest path, which is many r²SCAN relaxations and elastic bands, in our DFT code (161 atoms): 202 s on one H100.", "r²SCAN single points at the full cutoff, on the fine mesh with a search for lower electronic states, and on the coarse mesh, in our DFT code, 8 runs (161 to 162 atoms): 34 to 42 s each on one H100.", "single points in PBEsol, RPBE, optB86b-vdW, in our DFT code, 2 runs (161 to 162 atoms): 13 to 44 s each on one H100.", "a search for single sites' forms with the learned potential PET-OMat-S 1.0, which only proposes structures, 2 runs (161 to 162 atoms): 61 to 224 s each on 4 vCPUs (Intel Xeon).", "r²SCAN relaxations of one site, in our DFT code, 2 runs (161 to 162 atoms): 86 to 358 s each on 8 vCPUs (AMD EPYC)."]}